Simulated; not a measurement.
{"title": "Zn in place of Ga, by its depth in GaAs(111)A-2×2", "sort": "surface segregation", "process": "epitaxy on GaAs from the vapour, or its doping, pretreatment or contamination", "equation": "Zn (deep) + Ga (shallow) → Zn (shallow) + Ga (deep)", "surface": "GaAs(111)A-2×2: one Ga vacancy in each 2×2 unit. It is clean.", "series": [{"series": "surface segregation, as the face changes (dopant: Zn; its sublattice: cation sites; crystal: GaAs; cover: none)", "what_changes": "the face", "here": "(111)A-2×2"}, {"series": "surface segregation, as the dopant changes (its sublattice: cation sites; crystal: GaAs; face: (111)A-2×2; cover: none)", "what_changes": "the dopant", "here": "Zn"}, {"series": "surface segregation, as the crystal changes (dopant: Zn; its sublattice: cation sites; face: (111)A-2×2; cover: none)", "what_changes": "the crystal", "here": "GaAs"}], "method": {"slab": "The slab has 10 atomic layers, and was built at the bulk's r²SCAN+rVV10 lattice constants. Its lowest two layers are held, as is the underside's ending of H on three dangling bonds in four. The top's reconstruction and cover were chosen, and weren't tested against others. The dopant was relaxed from the lattice's sites. No other form, such as an interstitial, was searched for. For this record DFT relaxed all but the 33 held atoms of the slab's 126 (Ga₅₆ZnAs₆₀H₉), in a periodic cell of 13.83 by 13.83 Å at 60° (1.66 nm²) that is 27.5 Å high.", "dft": "Plane-wave PAW DFT in our DFT code, with a cutoff of 510 eV (around which the plane waves fade out), a 2×2 mesh of k-points shifted from Γ by 0.5 and 0.5 of a step, Gaussian smearing of 0.02 eV and a dipole correction. Structures were converged on r²SCAN+rVV10's own forces, to 0.03 eV/Å unless a doubt says otherwise, by our optimiser, in which a learned potential only chooses the next point. Each energy is then a single point with a search for lower electronic states, magnetic ones included. The values in HSE06-D3(BJ), rev-vdW-DF2 and RPBE are such single points on r²SCAN+rVV10's structures, and not those methods' own minima or saddles. RPBE has no dispersion term, so can put a state that dispersion binds, as it does a large adsorbed molecule, far too high.", "search": "Each slab was relaxed by DFT from the built lattice, with no search for rebuilt forms, so a lower form may exist.", "warnings": "The optimiser's points go through the program's interface for dynamics, which can warn of a trajectory's energy whenever the search jumps to an unrelated structure. A real change of electronic state at a given structure shows against its single point, and is then listed as a doubt."}, "known_errors": ["This sort of step missed our check against measurements. Against 6 measured segregation enthalpies on Si(001) and Ge(001), r²SCAN+rVV10 was off by 0.29 eV on average (53% of their mean size), and too low in 4. On the same structures the error was 0.30 eV (53%) in HSE06-D3(BJ), 0.26 eV (47%) in rev-vdW-DF2, 0.28 eV (51%) in RPBE. Of 9 differences over 0.3 eV between those cases, r²SCAN+rVV10 had the right sign in 8, and was off by 0.39 eV (72%) on average. The references are all one laboratory's, from growth that may not have reached equilibrium, and no compound was checked.", "On our structures, mostly of non-metals, VASP's single points repeated 133 of r²SCAN+rVV10's barriers to 0.008 eV on average (1% of their mean size), and 159 reaction energies to 0.012 eV (1%). A finer k-mesh moved such values by under 0.01 eV on average (under 1%), and by 0.17 eV at most.", "Segregation energies can depend more on the k-mesh than that average, where the dopant gives a carrier. A dopant can also give its carrier to the surface's own states, and its energy then needn't have levelled off by the deep reference's layer.", "Energies are electronic ones, extrapolated to no smearing, with no zero-point, thermal or entropy terms and no spin–orbit coupling. They hold for this slab and coverage, and the slab's size wasn't varied for this case."], "doubts": ["Some of these results are doubtful; see the notes after them."], "values": [{"quantity": "segregation energy to the top atomic layer", "definition": "The neutral slab's energy with the Zn atom there, less that with it in the fifth atomic layer, so it's negative where the shallower site is favoured. There is one Zn atom to 166 Å² of the face, so neither state is the dilute bulk's. Where a layer has several such sites, the lowest counts.", "eV": {"r²SCAN+rVV10": -0.24, "HSE06-D3(BJ)": -0.31, "rev-vdW-DF2": -0.17, "RPBE": -0.21}, "agreement": "The slab's 3 methods with dispersion agree on the sign, and span 0.14 eV, or 58% of r²SCAN+rVV10's value. RPBE, without dispersion, has the same sign as r²SCAN+rVV10."}, {"quantity": "segregation energy to the third atomic layer", "definition": "As for the value before, at this site.", "eV": {"r²SCAN+rVV10": -0.1, "HSE06-D3(BJ)": -0.11, "rev-vdW-DF2": -0.06, "RPBE": -0.06}, "agreement": "The slab's 3 methods with dispersion agree on the sign, and span 0.05 eV. RPBE, without dispersion, has the same sign as r²SCAN+rVV10."}], "notes": ["HSE06-D3(BJ)'s values are less sure, since the program warned of the state “Zn in the third atomic layer” and the state “Zn in the fifth atomic layer” (excitonic instability).", "In HSE06-D3(BJ) the total moment of 3 of the states doesn't fit the number of electrons, since levels are partly filled over the k-points. A state with a gap may lie lower in that method."], "states": {"about": "All of these are r²SCAN+rVV10's, unless a key names another method. An atom's number is its place in the cell, and a bonded neighbour is any atom within about 1.3 times the sum of the covalent radii, which at a saddle can be a mere contact. A slab's gap and edges are those of the whole thin slab at its k-points, surface states and underside included, so they aren't the material's own. Those points omit Γ, so they can overstate even the slab's gap, and serve only to compare states. The dipole is the whole cell's, and is positive where its positive end is on top.", "each": [{"state": "Zn in the top atomic layer", "formula": "Ga₅₆ZnAs₆₀H₉", "forms_relaxed_by_dft": 1, "bonded_neighbours_Å": {"Zn4": "As17 2.39, As13 2.41, As14 2.46"}, "bader_charges_e": {"Zn4": 0.51}, "gap_eV": {"r²SCAN+rVV10": 0.0, "HSE06-D3(BJ)": 0.0}, "dipole_e_Å": -0.02, "positions_Å": "Zn4 9.38 3.98 20.77; As13 10.26 1.73 20.66; As14 6.92 3.98 20.64; As17 10.26 6.19 20.66"}, {"state": "Zn in the third atomic layer", "formula": "Ga₅₆ZnAs₆₀H₉", "forms_relaxed_by_dft": 2, "bonded_neighbours_Å": {"Zn26": "As38 2.43, As40 2.43, As37 2.44, As14 2.53"}, "bader_charges_e": {"Zn26": 0.54}, "gap_eV": {"r²SCAN+rVV10": 0.0, "HSE06-D3(BJ)": 0.0}, "dipole_e_Å": -0.03, "positions_Å": "As14 6.92 3.98 20.75; Zn26 6.92 4.00 18.23; As37 8.05 2.03 17.33; As38 4.65 3.99 17.34; As40 8.06 5.95 17.34"}, {"state": "Zn in the fifth atomic layer", "formula": "Ga₅₆ZnAs₆₀H₉", "forms_relaxed_by_dft": 2, "bonded_neighbours_Å": {"Zn51": "As65 2.43, As39 2.43, As63 2.43, As61 2.44"}, "bader_charges_e": {"Zn51": 0.58}, "gap_eV": {"r²SCAN+rVV10": 0.0, "HSE06-D3(BJ)": 0.0}, "dipole_e_Å": 0.02, "positions_Å": "As39 11.53 3.98 17.30; Zn51 11.53 3.99 14.87; As61 12.67 2.01 14.03; As63 9.25 3.99 14.03; As65 12.67 5.96 14.03"}]}, "notes_on_the_results": {"doubts": ["In at least one state a carrier lies partly on the slab's held underside, so the energies may differ from a thick crystal's."]}, "run_times": ["r²SCAN+rVV10 relaxation in our DFT code, with the learned potential PET-MAD choosing the steps, 5 runs (126 atoms): 2,107 to 7,654 s each on 32 vCPUs (AMD EPYC, AMD EPYC 9755, Intel Xeon).", "r²SCAN+rVV10 single point in our DFT code, with a search for lower electronic states, 5 runs (126 atoms): 291 to 979 s each on 32 vCPUs (AMD EPYC, AMD EPYC 9755, Intel Xeon).", "rev-vdW-DF2 single point in our DFT code, with a search for lower electronic states, 3 runs (126 atoms): 250 to 423 s each on 32 vCPUs (AMD EPYC 9755, Intel Xeon).", "RPBE single point in our DFT code, with a search for lower electronic states, 3 runs (126 atoms): 252 to 718 s each on 32 vCPUs (AMD EPYC 9755, Intel Xeon).", "HSE06-D3(BJ) single point in our DFT code, with a search for lower electronic states, 3 runs (126 atoms): 1,171 to 7,048 s each on 60 vCPUs (Intel Xeon)."]}